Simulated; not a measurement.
{"formula": "CaRu2Ge2", "space_group": "I4/mmm", "property": "dilute substitutional solute", "of": {"solute": "Bi"}, "method": {"name": "r²SCAN supercell, relaxed in a fixed cell and corrected for its strain", "program": "dft", "known_error": "In pure non-magnetic metals, plain r²SCAN missed 22 measured heats of solution by 0.13 eV on average and up to 0.5, 32 changes of volume by 0.6 Å³ and up to 3.8, with transition metals' the worst, and 18 bindings with a vacancy by 0.07 eV and up to 0.2, and all three heats at saturation were 0.3 to 0.7 eV too high; no compound was checked."}, "notes": ["One atom of Bi took the place of one of Ge or Ca or Ru in a supercell of 50 atoms that repeats every 9.5 Å, and the atoms were relaxed in the fixed cell. Each of three unlike sites was calculated."], "caution": "Some of these results are doubtful; see the notes after them.", "values": {"replaces": "Ge", "heat_of_solution_from_its_element_eV": 0.63, "chemical_potential_of_the_replaced_atom_for_that_heat_from_its_element_eV": -1.0, "replaces_at_saturation": "Ca", "heat_of_solution_at_saturation_eV": 1.04, "change_of_volume_Å3_per_solute_atom": 10.9}, "structure": {"cell": {"a": 4.259, "c": 9.948}, "sites": [["Ca", "2a", 0, 0, 0], ["Ru", "4d", 0, 0.5, 0.25], ["Ge", "4e", 0, 0, 0.3662]], "relaxed_in": "r²SCAN", "starting_structure": "a calculated one from the Materials Project"}, "ground_state": {"method": "r²SCAN", "program": "dft", "energy_above_hull_meV_per_atom": 0, "magnetic_order": "none"}, "notes_on_the_results": {"notes": ["Its heat of solution on Ge is 0.63 eV, counted from rhombohedral Bi (space group R-3m). That is for the growth of the host that favours the solute most, with a chemical potential, counted from the element at 0 K, of −1.00 eV for Ge, in equilibrium with elemental Ru and solid CaRuGe from OQMD. The heat would be 0.87 eV on Ca and 2.24 eV on Ru, in the growth that favours each. So those differences needn't be site preferences. The Bi prefers the site of Ge to that of Ca by 1.15 eV where the host is grown poorest in Ge, and the site of Ca to that of Ge by 0.21 eV where it is poorest in Ca or Ru. At saturation the heat on Ca is 1.04 eV, with chemical potentials, counted from the elements at 0 K, of −0.17 eV for Bi and −1.71 eV for Ca, in equilibrium with elemental Ru, solid Ru₂Ge₃ from the Materials Project and solid CaBi (structure by analogy). That heat depends on how stable solid CaBi really is, for which only a predicted structure was used. The higher the heat at saturation, the less dissolves.", "With the Bi on Ge, relaxing moves the nearest atoms: 4 Ru by 0.09 Å outwards; 1 Ge by 0.28 Å outwards. The Bi ends 0.19 Å off the site, and as nearest neighbours has 4 Ru at 2.61 Å and 1 Ge at 2.75 Å. By the cell's stress and the host's bulk modulus, each atom of Bi would swell the crystal by 10.9 Å³, or 60% of a mean atom's volume. For the fixed cell's strain, 0.04 eV has been taken off its energy there. For a large misfit, larger cells changed the heats by up to 0.2 eV in our three tests, and may change them by more. This state has no moments, and no run started with one on the solute.", "On Ca the Bi would change the volume by +1.5 Å³, and has 8 Ru at 2.94 to 3.54 Å and 10 Ge at 3.22 to 3.98 Å. On Ru it would change the volume by +12.0 Å³, and has 4 Ge at 2.79 Å and 4 Ru at 2.97 Å.", "No site between the atoms was calculated. Each cell was relaxed again after the Bi had been pushed 0.3 Å off its place, so that no symmetry could hold it. That lowered the cell's energy by 0.05 eV for the lone Bi on Ca, and the results above are for that form. A lower form may still have been missed. Zero-point motion and the entropy of vibrations are left out.", "The remaining notes are on the crystal's structure and ground state.", "Learned potentials relaxed some other structures of this formula and put them higher, and DFT didn't calculate them, so one may still be lower."]}, "run_times": {"this_property": ["Choice of a supercell: 2 s on 16 vCPUs (AMD EPYC).", "r²SCAN single point, 3 runs (5 atoms, 1,800 k-points): 45 to 52 s each on 4 vCPUs (AMD EPYC), summing to 2.5 min.", "r²SCAN single point, 8 runs (50 atoms): from 43 s (18 k-points, spin-polarised) to 5.6 min (180 k-points) on 16 vCPUs (AMD EPYC), summing to 22 min.", "r²SCAN relaxation in a fixed cell, 10 runs (50 atoms, 18 k-points): from 29 s (4 steps) to 69 s (7 steps) on 16 vCPUs (AMD EPYC), summing to 8.6 min.", "Together these used 8.3 vCPU-hours.", "Its runs, timed or not, include those on the perfect crystal, but not any shared ones behind its elements' energies and its competing phases."]}}